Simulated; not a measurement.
{"material": "amorphous Si₅₄B₃₁P₁₅ oxide", "nominal_atomic_percent": {"B": 10.62, "O": 65.75, "P": 5.14, "Si": 18.49}, "how_its_cells_were_made": "The learned potential PET-MAD-S 1.6 cooled 6 melts of about 102 atoms (starting temperature 4200 to 4500 K) at 120 K/ps, with its pressure corrected to DFT's, to 45% of their starting temperature, and then to 300 K in a few ps. VASP, in r²SCAN+rVV10 without spin, then relaxed each glass's atoms and volume at 0 K. Springs kept the hot anions from pairing. So fast a quench leaves more disorder than a real glass has, and the composition may really crystallise or unmix.", "cell": "Number 1 of 6. One cell's values scatter about the glass's.", "atoms_in_the_cell": {"B": 11, "O": 67, "P": 5, "Si": 19}, "structure": {"method": "A learned potential's quench, last relaxed in r²SCAN+rVV10 by our DFT code.", "cubic_cell_side_angstrom": 11.279, "positions_angstrom": {"B": [[10.83, 1.58, 7.01], [9.24, 4.6, 9.64], [3.58, 10.87, 3.94], [10.7, 6.79, 9.97], [8.35, 2.77, 10.75], [2.87, 1.25, 8.18], [1.03, 2.92, 8.6], [5.11, 5.78, 4.63], [3.97, 6.4, 10.14], [6.07, 3.25, 0.4], [11.23, 8.41, 7.66]], "O": [[4.28, 11.22, 5.02], [9.54, 3.68, 3.98], [0.87, 4.1, 9.25], [10.21, 8.08, 9.99], [4.21, 1.15, 8.27], [9.85, 5.75, 9.94], [7.07, 10.75, 0.63], [8.7, 10.19, 5.54], [8.37, 3.25, 6.32], [2.86, 9.87, 9.55], [4.81, 2.36, 3.02], [10.42, 4.91, 6.17], [0.23, 7.14, 7.27], [6.45, 4.99, 6.93], [0.39, 0.69, 2.4], [9.34, 0.64, 3.72], [5.19, 4.08, 1.05], [5.31, 2.32, 5.38], [11.23, 2.24, 8.13], [0.41, 3.71, 2.74], [0.18, 9.36, 2.93], [8.33, 4.57, 8.61], [2.16, 10.21, 1.4], [6.51, 2.64, 8.16], [4.37, 10.01, 0.33], [6.31, 0.32, 9.46], [2.14, 5.67, 2.8], [3.57, 7.59, 10.75], [0.77, 6.64, 9.96], [1.14, 4.85, 0.49], [0.91, 9.25, 8.23], [6.2, 7.4, 7.41], [3.1, 5.37, 10.03], [8.37, 6.63, 6.33], [1.45, 5.72, 5.42], [10.42, 0.29, 7.08], [5.49, 1.99, 0.41], [2.07, 0.14, 7.87], [5.23, 6.31, 9.6], [6.81, 0.37, 4.32], [3.2, 9.22, 7.09], [7.98, 9.76, 3.0], [2.22, 10.87, 3.9], [9.46, 3.46, 10.35], [10.74, 7.27, 4.73], [6.19, 0.39, 6.84], [10.01, 8.98, 7.43], [5.4, 4.49, 4.24], [8.37, 1.41, 10.62], [4.28, 10.53, 2.75], [3.45, 1.02, 1.17], [10.73, 2.28, 5.83], [2.31, 2.45, 8.45], [5.37, 8.92, 9.42], [7.3, 3.53, 11.2], [8.47, 10.14, 9.82], [9.64, 4.97, 1.79], [2.82, 3.3, 1.63], [7.61, 7.6, 9.66], [9.76, 2.42, 1.85], [3.12, 3.43, 4.64], [9.53, 11.03, 1.29], [6.16, 6.56, 5.08], [3.91, 6.36, 4.6], [0.1, 9.72, 5.42], [8.57, 8.61, 0.66], [1.91, 7.95, 4.2]], "P": [[10.13, 3.82, 2.53], [3.59, 10.82, 1.37], [4.52, 3.18, 4.32], [6.93, 6.42, 6.43], [2.33, 9.87, 8.06]], "Si": [[5.65, 0.72, 5.37], [10.07, 0.89, 2.3], [11.27, 6.25, 5.92], [4.3, 2.64, 1.44], [9.78, 3.56, 5.58], [0.4, 8.54, 4.34], [10.1, 10.17, 6.35], [7.44, 3.81, 7.53], [1.68, 4.39, 1.93], [8.2, 10.86, 4.17], [8.71, 8.6, 10.31], [8.27, 9.99, 1.43], [6.14, 7.54, 9.03], [1.18, 10.6, 2.68], [5.81, 1.17, 8.2], [1.49, 5.21, 10.25], [7.53, 0.05, 10.45], [2.35, 6.36, 4.25], [4.04, 9.06, 10.3]]}}, "density": {"method": "The volume that VASP's r²SCAN+rVV10 gave after the learned potential's quench.", "known_error": "It was 4% from the measured density (root mean square) in 45 oxide glasses and dense films.", "g_per_cm3": 2.18}, "thermal_conductivity": {"method": "Calculated by the harmonic theory of Allen and Feldman, in r²SCAN+rVV10 without spin, by our plane-wave PAW DFT code. That relaxed the cell's atoms again at its volume, to 0.003 eV/Å, and found its force constants by perturbation theory, at 500 eV and Γ. They were interpolated to 4×4×4 wavevectors, with the long-ranged forces of the Born charges. A mode's diffusivity sums its couplings to the others by the heat flux, and we gave that sum's delta function a Gaussian's standard deviation of 1.6 meV, which is four spacings of the lower half of the modes. The modes have Bose–Einstein statistics, and the structure is frozen at every temperature. Anharmonicity, the long free paths of sound waves, any electrons' heat and a film's interfaces are left out.", "known_error": "It usually reads low, and it failed its check on films. For about 55 bulk oxide glasses at room temperature, it gave a median 0.8 of the measured value, and 0.65 to 1.1 for eight in ten. About a quarter of those were measured as diffusivities, which we multiplied by our own heat capacities. For 19 oxide and nitride films the median was 0.8 too, but that range was 0.5 to 1.6, and it predicted the changes between one laboratory's films no better than assuming none. In–Zn and In–Ga–Zn oxides read 0.45 to 0.75, and no oxide of Hf or Zr could be checked. Other temperatures are nearly unchecked, and the cold values can be much lower still, as Si₃N₄'s was at 100 K.", "at_300_k_w_per_m_k": 0.733, "along_x_y_and_z_at_300_k_w_per_m_k": [0.738, 0.791, 0.669], "by_temperature_w_per_m_k": {"100 K": 0.366, "150 K": 0.501, "200 K": 0.6, "250 K": 0.675, "300 K": 0.733, "400 K": 0.816, "500 K": 0.871, "600 K": 0.909}}, "dielectric_response": {"method": "Perturbation theory in r²SCAN+rVV10 by our DFT code, on a shifted 2×2×2 mesh, with the ions' part from the harmonic modes at Γ. One soft mode can dominate that part in a cell.", "known_error": "These weren't themselves checked against measurements. In 356 oxide cells both constants were a median 2% above those of a method in VASP, whose static constant erred by about 25% against measured oxides. That one was 1.6 to 1.8 times too high for five of nine films with much La or Zr, and only 0.4 to 0.6 of the four highest measured constants, those of Nb₂O₅, SrTa₂O₆, LaLuO₃ and a bismuth borate.", "electronic_dielectric_constant": 2.17, "static_dielectric_constant": 3.79, "mean_born_charges_e": {"B": 2.29, "O": -1.55, "P": 3.34, "Si": 3.26}}, "run_times": ["r²SCAN+rVV10 relaxation, perturbation theory with a field and Allen–Feldman sums in our DFT code (102 atoms): 400 s on 16 vCPUs (AMD EPYC)."]}